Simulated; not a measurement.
{"formula": "Nb2GaC", "space_group": "R3m", "property": "surface energy and work function", "of": {"face": "(1 0 -1 1)", "terminations": ["Nb, with C at 1.05 Å beneath it as cut", "Nb, with Ga at 0.60 Å beneath it as cut"]}, "method": {"name": "r²SCAN on a slab", "program": "dft", "known_error": "In our r²SCAN tests, work functions were 0.2 eV too low on average and up to 0.7 (37 faces of 16 crystals), and five elements' mean surface energies within 21% of measurement; compounds' are untested."}, "notes": ["The surface stress is rough: in our test on one face of a metal, it went from 0.8 to 1.9 N/m with the mesh and the thickness.", "The cut breaks 27.8 Nb–Nb (3.06 to 3.11 Å), 13.9 Nb–Ga (2.82 to 2.85 Å), 9.3 Ga–Ga (3.11 Å) and 9.3 Nb–C (2.18 to 2.19 Å) bonds per nm², for the two new faces together.", "The slab's two sides differ, so its energy and stress are their means, and any pair of numbers is in the order of the terminations.", "The slab is bare and stoichiometric. A learned potential (PET-OMat) chose its cut and starting positions, from which r²SCAN relaxed it, with its middle held. A reconstruction may have been missed, and no other thickness was tried."], "values": {"mean_surface_energy_J_per_m2": 2.66, "work_function_eV": [3.37, 3.68], "mean_tensile_surface_stress_averaged_over_directions_N_per_m": 1.2, "outer_atoms_move_out_from_slab_middle_A": [{"Nb": -0.24}, {"Nb": -0.21}]}, "structure": {"cell": {"a": 3.115, "c": 20.582}, "sites": [["Nb", "3a", 0, 0, 0], ["Nb", "3a", 0, 0, 0.2129], ["Ga", "3a", 0, 0, 0.4389], ["C", "3a", 0, 0, 0.6066]], "relaxed_in": "r²SCAN", "starting_structure": "a calculated one from the Alexandria database", "slab": {"atoms": 24, "thickness_A": 16.0, "surface_cell": {"a": 3.12, "b": 7.09, "gamma": 102.7}}}, "ground_state": {"method": "r²SCAN", "program": "dft", "energy_above_hull_meV_per_atom": 0, "magnetic_order": "none"}, "run_times": {"this_property": ["The learned potential PET-OMat, first guess at the structure, which DFT may not use (4 atoms): 12 s on 4 vCPUs (Intel Xeon).", "The learned potential PET-OMat, screening and relaxations of candidate slabs, 3 runs (at most 112 atoms): from 30 s (1 face) to 1.9 min (13 faces) on 16 vCPUs (Intel Xeon), summing to 2.9 min.", "r²SCAN relaxation in a fixed cell, 3 runs (cell with vacuum): from 36 s (16 atoms, 84 k-points, 10 steps) to 96 s (24 atoms, 72 k-points, 5 steps) on 16 vCPUs, summing to 3.2 min.", "r²SCAN relaxation in a fixed cell (8 atoms, 144 k-points, cell with vacuum, 4 steps): 19 s on 4 vCPUs (AMD EPYC).", "r²SCAN single point, 4 runs: from 25 s (16 atoms, 198 k-points, cell with vacuum) to 58 s (24 atoms, 144 k-points, cell with vacuum) on 16 vCPUs (AMD EPYC), summing to 2.8 min.", "r²SCAN single point, 4 runs: from 25 s (8 atoms, 324 k-points, cell with vacuum) to 2.1 min (4 atoms, 3,600 k-points) on 4 vCPUs (AMD EPYC), summing to 5.4 min.", "Together these used 2.7 vCPU-hours.", "These runs were for 4 cuts of its faces together."]}}